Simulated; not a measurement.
{"fragment": "O2", "formula": "O2", "covered_by": "O*, 10 in the cell, or 9.7 a nm²", "face": "Ir(111)", "about": "Part of a network of reactions for the thermal atomic layer deposition of Ir on itself. The slab was cut from the crystal at rev-vdW-DF2's lattice (a = 3.859 Å), and is 11.1 Å thick, with its lowest 67% of atoms held. In rev-vdW-DF2's tests of this slab with Cl, CO and an adatom, a finer k-mesh than the energies' moved an energy of adsorption by up to 0.02 eV (1.0%), a wider cell (where the site was the same) by 0.05 eV (2.3%), and more held layers by 0.06 eV (2.9%), where the percentages are of those energies' mean size.", "method": "Plane-wave PAW DFT in our DFT code. rev-vdW-DF2 made the structures and vibrations, from starts that learned potentials proposed, and r²SCAN+rVV10, optB88-vdW and RPBE are single points on those structures. optB88-vdW is close kin to rev-vdW-DF2, so their agreement shows little. RPBE has no dispersion, so it binds large fragments too weakly, to the slab and to each other. A star marks what is adsorbed. Energies are electronic, with no zero-point energy unless they say so. PET-MAD ran with D3 dispersion. The slab is Ir96, with its lowest 64 atoms held, in a cell of 1.03 nm² by 27.5 Å, with a dipole correction. Its k-mesh is 2×2 shifted for structures and 3×3 shifted for energies, which are extrapolated from a Gaussian smearing of 0.2 eV. Each energy had a search for lower electronic states. rev-vdW-DF2's also tested for a magnet, and the other methods have spin only where it found one. In a bond or a structure the slab's atoms are marked (s) and the layer's (l), and z is from the slab's highest atom under the layer alone. Atoms count as bonded within 1.22 times the sum of their covalent radii plus 0.1 Å, and hollows of different stacking aren't told apart. Wavenumbers are with the slab held still, so by the reduced mass the stretch of a bond to one of its atoms is too low, by up to about half where that atom is much the lighter. The layer is held still too, so the stretch of a heavy atom's bond to one of its light atoms can be several times too low. The layer's copies are spectators, and whatever the equation names is added to them. Every structure has that same count, which stay whole on the slab but are arranged anew, and its energy is taken against the layer alone, as its own search arranged it, which needn't be the lowest way. What is added can squeeze the spectators into the rest of a small cell, which can cost more than on a wide face at this coverage. Only a metal atom that is added, bare or in a complex, may bond to spectators, and not if one of its ligands is their like. Any other bond to one counts as another species, and so as another step. Whether such a layer would form, or last at a process's temperature, isn't tested here.", "the_layer_alone_in_rev-vdW-DF2": {"copies_by_their_bonds": {"O to 3 Ir": 10}}, "known_errors": ["Against 9 binding energies of H, O and small molecules on Ru, Rh and Ir, derived from measurements, the mean absolute error was 0.33 eV (29% of the mean size) in rev-vdW-DF2, 0.49 (43%) in r²SCAN+rVV10, 0.33 (29%) in optB88-vdW and 0.29 (25%) in RPBE. In rev-vdW-DF2, all of them were too strong. RPBE's error is mostly that of NH₃ and two alkanes, which it binds too weakly or not at all. In rev-vdW-DF2, 7 differences between them of over 0.2 eV (0.61 on average) were 25% off, and 100% had the right sign. So rev-vdW-DF2 missed our pass mark (0.2 eV and 25%, with differences under 50% off and 85% right in sign). Trends between faces are barely tested. No measured case had a halogen, a precursor or a large ligand, or was on Mo or a compound.", "That check is of clean faces. Among spectators only two values were checked, water's binding among O on Ru and CO's barrier to burning among O on Rh (with 0.44 of a layer, against the measured 0.5), and the mean absolute error was 0.18 eV (20% of the mean size) in rev-vdW-DF2, 0.33 (37%) in r²SCAN+rVV10, 0.18 (21%) in optB88-vdW and 0.27 (30%) in RPBE. These are too few for a pass.", "A lower arrangement may exist. A fragment that is no step's reactant has seldom had such a start.", "Of 161 random states and tops on covered faces, a search twice as long from another seed found one lower by over 0.1 eV for 29 (18%), by 1.12 eV at most, and only a higher one for 25. It found one for 1 of the 2 that had none.", "In 14 random cases with no spin in the narrower cells, VASP's r²SCAN+rVV10 gave the saddles' heights over their two ends within 0.008 eV of this program's on average (1.0% of their mean size), and 0.04 eV at worst."], "search": "The learned potential PET-MAD relaxed 56 starts, and then 32 changes to the lowest. The starts brought the free molecule down onto the layer or into a hole in it, or took its poses from the clean face, so a lower form may lie behind a barrier. Another learned potential relaxed the lowest again. DFT relaxed 7 of the proposed structures.", "reaction": "O2(g) → O2*", "its_energy_eV": {"covered": {"rev-vdW-DF2": -0.51, "r²SCAN+rVV10": -0.48, "optB88-vdW": -0.48, "RPBE": 0.32, "range": "0.83 eV, 185% of their mean size (0.03 eV without RPBE)", "signs": "differ, but only by RPBE's"}, "clean": {"rev-vdW-DF2": -1.59, "r²SCAN+rVV10": -1.55, "optB88-vdW": -1.61, "RPBE": -0.87}}, "rise_from_the_clean_face_eV": {"rev-vdW-DF2": 1.08, "r²SCAN+rVV10": 1.07, "optB88-vdW": 1.13, "RPBE": 1.19, "range": "0.12 eV, 11% of their mean size (0.06 eV without RPBE)", "signs": "agree"}, "in_rev-vdW-DF2": {"bonded": "O to 1 Ir (×2)", "bonded_on_the_clean_face": "O to 1 Ir (×2)", "bonds_to_the_slab_Å": {"O1–Ir(s)": [1.99], "O2–Ir(s)": [1.99]}, "own_bonds_Å": {"O1–O2": 1.4}, "bader_charge_e": -0.62, "bader_charges_e": {"O1": -0.31, "O2": -0.31}, "work_function_eV": {"the_layer_alone": 6.36, "with_it": 6.57}, "wavenumbers_cm-1": "161 248 256 441 579 756", "to_the_nearest_spectators_Å": ["O1–O(l) 3.22", "O2–O(l) 3.23", "O2–O(l) 3.72"], "structure_Å": "O1 0.00 0.00 1.84; O2 0.70 -1.21 1.84; Ir(s) -0.30 0.52 -0.05; Ir(s) 1.01 -1.74 -0.05; O(l) 2.37 2.09 1.23; O(l) 3.70 -0.21 1.23; O(l) 1.04 -4.87 1.26"}, "run_times": ["a search for a fragment's layers with the learned potential PET-MAD (114 atoms): 1,346 s on 16 vCPUs (AMD EPYC).", "anneals by molecular dynamics, and relaxations with a learned potential, and not DFT (106 atoms): 139 s on one shared H100.", "relaxations with a learned potential, and not DFT, 2 runs (106 to 108 atoms): 1 s each on one shared H100.", "rev-vdW-DF2 relaxation of a slab in our DFT code, 12 runs (106 to 108 atoms): 68 to 735 s each on 16 vCPUs (AMD EPYC, Intel Xeon).", "rev-vdW-DF2 single point on a slab in our DFT code, with a search for lower electronic states, 3 runs (106 to 108 atoms): 48 to 481 s each on 16 vCPUs (AMD EPYC).", "a search for a fragment's poses with the learned potential PET-MAD (98 atoms): 191 s on 16 vCPUs (AMD EPYC).", "a search for a fragment's poses among spectators with the learned potential PET-MAD, 2 runs (108 atoms): 187 to 211 s each on 16 vCPUs (AMD EPYC).", "r²SCAN+rVV10 single point on a slab in our DFT code, with a search for lower electronic states, 2 runs (106 to 108 atoms): 213 to 225 s each on 16 vCPUs (AMD EPYC).", "optB88-vdW single point on a slab in our DFT code, with a search for lower electronic states, 2 runs (106 to 108 atoms): 71 to 109 s each on 16 vCPUs (AMD EPYC).", "RPBE single point on a slab in our DFT code, with a search for lower electronic states, 2 runs (106 to 108 atoms): 48 to 69 s each on 16 vCPUs (AMD EPYC).", "rev-vdW-DF2 force constants of an adsorbate by finite differences in our DFT code (108 atoms): 249 s on 16 vCPUs (AMD EPYC)."]}